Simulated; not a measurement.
{"formula": "AgZnCl3", "space_group": "C2/c", "property": "orbital make-up of the electronic states", "method": {"name": "r²SCAN+rVV10, with Löwdin's projections of the states", "program": "our DFT code", "known_error": "In our tests on 61 crystals, our DFT code and VASP agreed within 0.05 eV on a centre and 1 point on a share nine times in ten, but another choice of orbitals often changes a share by 10 to 60% of itself, and typically moves a centre by 0.1 eV, or by 0.3 for an early metal's d and 0.7 for a metal's p."}, "notes": ["Our DFT code projects the states on free atoms' orbitals, made orthogonal by Löwdin's method, and our own script averages over energy, so counts and shares are approximate.", "A shell's centre is the mean energy of the middle 80% of its filled states, over all its element's atoms, and its marks are the means around their 10% and 90% points. Its count includes its share of the bonds, so a formally empty shell has one too.", "In our tests against measurement (in arXiv:1505.05245 and arXiv:2007.11150), r²SCAN put the d states of Zn and Cd 1.6 to 3.2 eV too high.", "Energies are from the valence-band top, and states are counted down to −12 eV, or −17 for Zn 3d and Cl 3p. A shell may have gaps between its marks, so its centre is a mean and needn't be a level. Weight in a distant band can pull a mark far out, and the centre too.", "The shares of the highest filled and the lowest empty state are means over any states that are degenerate with them. Those within 0.3 eV can differ, since a flatter band nearby can outweigh that state.", "The remaining notes are on the crystal's structure and ground state.", "r²SCAN+rVV10 puts Cu's and Ag's filled d levels too high, so such a compound's gap is typically 1 to 2 eV too narrow, and can close."], "caution": "Some of these results are doubtful; see the notes after them.", "values": {"filled_shells": {"Ag 4d": {"electrons_per_atom": 9.9, "centre_eV": -1.64, "lower_mark_eV": -3.4, "upper_mark_eV": -0.3}, "Zn 3d": {"electrons_per_atom": 10.0, "centre_eV": -6.25, "lower_mark_eV": -6.6, "upper_mark_eV": -4.8}, "Cl 3p": {"electrons_per_atom": 5.6, "centre_eV": -2.96, "lower_mark_eV": -5.3, "upper_mark_eV": -0.9}}, "shares_within_0.3_eV_of_the_valence_band_top_percent": {"Ag 4d": 53, "Cl 3p": 44, "Zn 3d": 1, "the rest": 2}, "shares_within_0.3_eV_of_the_conduction_band_bottom_percent": {"Cl 3p": 7, "the rest": 93}, "shares_of_the_highest_filled_state_percent": {"Cl 3p": 49, "Ag 4d": 49, "Zn 3d": 1, "the rest": 1}, "shares_of_the_lowest_empty_state_percent": {"Cl 3p": 4, "Ag 4d": 1, "the rest": 96}}, "structure": {"cell": {"a": 12.62, "b": 11.525, "c": 6.574, "beta": 102.34}, "sites": [["Ag", "4e", 0, 0.0992, 0.25], ["Ag", "4e", 0, 0.7274, 0.25], ["Zn", "8f", 0.1981, 0.4128, 0.2817], ["Cl", "8f", 0.1204, 0.0837, 0.64], ["Cl", "8f", 0.1308, 0.2518, 0.1144], ["Cl", "8f", 0.1321, 0.4271, 0.5837]], "relaxed_in": "r²SCAN+rVV10", "starting_structure": "a calculated one from the Alexandria database"}, "ground_state": {"method": "r²SCAN+rVV10", "program": "our DFT code", "energy_above_hull_meV_per_atom": 15, "magnetic_order": "none"}, "notes_on_the_results": {"notes": ["The rest of the states lies in shells that aren't named, such as most elements' outer s, or in no orbital, as between the atoms. At the conduction-band bottom it is so large that the named shells are a poor description. Most metals' empty p shells aren't projected on, so their neighbours' counts and shares take in part of that weight."]}, "run_times": {"this_property": ["Our DFT code, r²SCAN+rVV10 single point with density of states (20 atoms, 36 k-points, 441-point k-mesh for the density of states): 74 s on 16 vCPUs (Intel Xeon)."]}}